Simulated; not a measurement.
{"material": "amorphous Ge₂₄Se₆₂Te₁₄", "family": "infrared chalcogenide glasses", "design": {"base": "Se", "second": "Te", "second_percent": 14, "third": "Ge", "third_percent": 24, "fourth": null, "fourth_percent": 0}, "nominal_atomic_percent": {"Ge": 24.0, "Se": 62.0, "Te": 14.0}, "method": "One cell of this glass, which learned potentials quenched from the melt and DFT then relaxed. One cell's values scatter about the glass's. The melts were cooled under a load, which was chosen to bring six trial glasses near their measured densities. So fast a quench leaves more disorder than a real glass has, and the composition may really crystallise or unmix. VASP then calculated the cells in r²SCAN+rVV10 at one k-point, without spin. A cell counts as relaxed if no force is over 0.15 eV/Å. A learned potential proposes how the ions follow a strain or a field, and directions in which it slides are pinned. That can leave one cell's modulus a fifth too high. The moduli are Voigt's averages, an upper bound. Neighbours are counted within 0.4 Å of the sum of their covalent radii but not across four-membered rings, and their means are over the atoms. The mean bond length averages each kind of bond's median. The formation energy is from the elements' crystals and molecules, whose runs had their own cutoff and k-meshes, with no correction. The electrons' responses are plain r²SCAN's. The spectrum is of independent electrons on a finer mesh, with the empty bands raised by HSE06's shift. Tauc's line is fitted where α is 100,000 to 400,000 per cm. The index is at 1550 nm, from that spectrum alone. The index leaves out the defects' absorption, below the Tauc gap or under 0.25 eV in r²SCAN. A nearly gapless cell's index can be a fifth from the others'.", "check_against_measurements": {"summary": "Against measurements on chalcogenide films and glasses, this method's mean error, and its root-mean-square error in a change, were: density 3% low and 4% (32 cases, and 1 with no value); Young's modulus 14% low and 20% (32 cases); index 7% high and 11% (18 cases); dielectric constant κ 4% high and 24% (8 cases, and 2 with no value); Tauc gap 22% low and 29% (27 cases). Over amorphous materials of all sorts, they were 1% high and 2% for 50 bond lengths, and 1% high and 13% for 53 coordination numbers. Between like materials the Tauc gap did no better than predicting no change. There were too few cases to judge dielectric constant κ. No formation energy or thermal conductivity was compared.", "properties": {"density": {"bar": "met", "least_change_taken_as_resolved": "10%"}, "Young's modulus": {"bar": "missed, with an error in a change of 20%, against a bar of 13% and 44% for predicting no change", "least_change_taken_as_resolved": "22%"}, "refractive index": {"bar": "missed, with an error in a change of 11%, against a bar of 3.5% and 22% for predicting no change", "least_change_taken_as_resolved": "13%"}, "mean bond length": {"bar": "missed, with an error in a change of 2.7% among films, against a bar of 2% and 22% for predicting no change", "least_change_taken_as_resolved": "4%"}, "mean coordination number": {"bar": "missed, with an error in a change of 13% (15% among films), against a bar of 10% and 69% for predicting no change", "least_change_taken_as_resolved": "17%"}}, "failed": {"Tauc gap, between like materials": "an error in a change of 29%, against a bar of 9% and 24% for predicting no change"}}, "atoms_in_the_cell": {"Ge": 24, "Se": 62, "Te": 14}, "density_g_per_cm3": 4.288, "youngs_modulus_gpa": 13.657, "mean_coordination": 2.5, "mean_bond_length_angstrom": 2.424, "formation_energy_ev_per_atom": -0.133, "static_dielectric_constant": 9.777, "refractive_index": 2.591, "tauc_gap_ev": 1.648, "bulk_modulus_gpa": 11.504, "shear_modulus_gpa": 5.244, "electronic_dielectric_constant": 6.599, "hse06_gap_between_levels_at_gamma_ev": 1.631, "failures": [], "structure_from_the_learned_potential": {"cubic_cell_side_angstrom": 14.776, "positions_angstrom": {"Ge": [[6.895, 12.022, 9.803], [13.083, 3.507, 1.475], [8.147, 6.668, 0.021], [7.654, 0.709, 9.111], [5.144, 9.06, 9.108], [0.865, 13.384, 5.006], [10.016, 3.803, 14.117], [11.317, 1.131, 14.171], [4.13, 0.105, 0.135], [11.63, 7.7, 11.065], [5.913, 5.734, 8.742], [7.661, 12.403, 3.735], [0.397, 7.152, 11.911], [5.401, 14.436, 11.64], [8.524, 3.631, 7.241], [13.332, 4.994, 9.576], [4.083, 12.952, 3.501], [13.056, 0.999, 4.335], [14.646, 2.905, 7.035], [4.646, 2.841, 1.36], [8.127, 0.718, 5.475], [1.448, 6.925, 5.174], [5.971, 5.305, 2.53], [0.176, 6.564, 2.412]], "Se": [[7.505, 14.744, 3.343], [2.64, 1.597, 1.21], [12.923, 10.633, 13.59], [7.811, 6.501, 5.608], [1.754, 5.498, 12.89], [2.513, 14.388, 6.414], [13.978, 2.923, 10.556], [7.047, 13.308, 12.967], [6.422, 0.356, 7.065], [4.534, 12.77, 1.175], [1.485, 3.171, 5.339], [12.44, 8.937, 9.138], [6.094, 1.421, 0.106], [0.149, 6.774, 9.571], [8.309, 5.405, 2.046], [0.452, 4.483, 1.289], [2.107, 11.676, 3.905], [13.106, 4.697, 7.242], [11.046, 2.603, 12.339], [9.717, 8.766, 11.955], [11.292, 14.241, 3.829], [11.213, 13.683, 13.508], [12.4, 3.191, 3.739], [4.913, 13.301, 9.633], [11.014, 10.764, 8.969], [13.477, 1.453, 0.355], [8.343, 11.401, 1.768], [5.495, 7.122, 3.931], [4.714, 7.371, 7.504], [13.941, 8.153, 0.974], [13.822, 12.272, 6.046], [9.57, 1.957, 0.774], [4.654, 4.702, 10.463], [6.877, 11.143, 12.026], [1.027, 2.609, 9.099], [4.642, 5.062, 0.568], [8.269, 5.012, 13.082], [8.812, 13.435, 9.537], [13.042, 7.178, 12.9], [5.637, 11.61, 4.703], [3.741, 0.318, 4.54], [2.362, 7.245, 2.998], [11.607, 5.135, 0.537], [6.151, 3.841, 7.354], [9.09, 11.889, 5.674], [8.992, 2.867, 5.054], [14.59, 10.739, 11.922], [3.054, 10.023, 9.553], [6.759, 10.478, 8.043], [6.453, 1.682, 10.919], [13.339, 0.944, 6.684], [9.478, 5.768, 7.376], [0.141, 0.036, 3.238], [5.415, 3.239, 3.573], [1.453, 9.209, 12.574], [7.87, 6.88, 9.486], [13.983, 6.347, 4.559], [6.343, 8.145, 10.96], [11.128, 5.497, 10.271], [9.512, 2.173, 8.824], [6.137, 8.02, 0.025], [3.304, 14.557, 12.708]], "Te": [[10.707, 8.002, 3.032], [0.622, 9.008, 6.424], [13.127, 12.709, 0.237], [9.029, 8.64, 5.183], [10.302, 14.032, 6.179], [2.781, 10.549, 7.016], [3.888, 6.654, 11.942], [10.063, 8.45, 14.513], [6.605, 9.052, 2.28], [14.16, 10.127, 2.573], [11.4, 10.614, 2.515], [2.618, 5.087, 6.597], [14.711, 12.158, 8.467], [12.412, 12.832, 9.761]]}}, "structure_relaxed_by_dft": {"cubic_cell_side_angstrom": 14.832, "positions_angstrom": {"Ge": [[6.844, 12.009, 9.736], [13.117, 3.492, 1.503], [8.196, 6.734, 0.029], [7.644, 0.665, 9.046], [5.159, 9.051, 9.16], [0.874, 13.51, 5.035], [10.063, 3.827, 14.24], [11.255, 1.075, 14.386], [4.194, 0.128, 0.043], [11.667, 7.739, 11.194], [5.96, 5.765, 8.75], [7.599, 12.474, 3.693], [0.464, 7.269, 11.974], [5.399, 14.479, 11.574], [8.524, 3.661, 7.262], [13.387, 5.03, 9.743], [4.044, 13.092, 3.434], [13.076, 1.067, 4.412], [14.607, 2.929, 7.135], [4.749, 2.862, 1.314], [8.121, 0.744, 5.424], [1.52, 6.892, 5.301], [6.039, 5.332, 2.546], [0.295, 6.436, 2.493]], "Se": [[7.554, 14.811, 3.269], [2.742, 1.596, 1.203], [13.079, 10.63, 13.753], [7.521, 6.706, 5.42], [1.821, 5.651, 12.998], [2.633, 14.405, 6.402], [14.031, 2.932, 10.667], [7.065, 13.363, 12.862], [6.406, 0.329, 6.997], [4.602, 12.874, 1.128], [1.414, 3.18, 5.45], [12.472, 8.923, 9.233], [6.146, 1.456, 14.805], [0.147, 6.813, 9.651], [8.365, 5.487, 2.079], [0.484, 4.363, 1.336], [2.073, 11.82, 3.829], [13.086, 4.727, 7.401], [11.002, 2.493, 12.501], [9.759, 8.779, 12.08], [11.353, 14.331, 3.84], [11.058, 13.624, 13.916], [12.422, 3.246, 3.776], [4.885, 13.35, 9.564], [10.991, 10.717, 8.997], [13.454, 1.391, 0.446], [8.263, 11.399, 1.709], [5.5, 7.08, 4.067], [4.634, 7.358, 7.575], [14.261, 8.054, 1.012], [13.894, 12.342, 6.035], [9.594, 2.06, 0.946], [4.773, 4.789, 10.56], [6.788, 11.16, 11.981], [0.964, 2.556, 9.166], [4.714, 5.111, 0.578], [8.346, 5.049, 13.164], [8.762, 13.426, 9.47], [13.176, 7.426, 13.004], [5.569, 11.749, 4.677], [3.665, 0.406, 4.476], [2.476, 7.133, 3.114], [11.722, 5.167, 0.516], [6.155, 3.852, 7.354], [9.157, 11.869, 5.48], [9.032, 2.884, 5.067], [14.637, 10.832, 12.0], [3.071, 10.077, 9.576], [6.718, 10.462, 7.979], [6.437, 1.666, 10.835], [13.295, 0.961, 6.759], [9.479, 5.773, 7.442], [0.159, 0.189, 3.321], [5.548, 3.216, 3.528], [1.539, 9.355, 12.544], [8.041, 6.794, 9.301], [14.133, 6.279, 4.632], [6.404, 8.224, 10.976], [11.218, 5.477, 10.567], [9.516, 2.097, 8.767], [6.197, 8.107, 14.8], [3.318, 14.619, 12.694]], "Te": [[10.755, 7.993, 2.982], [0.689, 9.048, 6.418], [13.164, 12.751, 0.358], [9.028, 8.709, 5.071], [10.257, 14.071, 6.131], [2.798, 10.632, 7.07], [4.004, 6.776, 12.018], [10.13, 8.487, 14.7], [6.741, 9.218, 2.192], [14.3, 10.03, 2.628], [11.626, 10.6, 2.371], [2.588, 5.029, 6.768], [14.693, 12.223, 8.485], [12.356, 12.817, 9.74]]}}, "run_times": ["melt and quench on a learned NEP in LAMMPS, and an anneal on PET-MAD-S 1.6, 6 runs (100 atoms): 828 to 1,221 s each on 4 vCPUs (AMD EPYC).", "r²SCAN+rVV10 relaxation in VASP, 6 runs (100 atoms): 412 to 2,115 s each on 16 vCPUs (AMD EPYC, Intel Xeon).", "r²SCAN response to a field in VASP, 4 runs (100 atoms): 1,185 to 5,133 s each on 16 vCPUs (AMD EPYC, Intel Xeon).", "r²SCAN+rVV10 force constants in VASP, 4 runs (100 atoms): 612 to 898 s each on 16 vCPUs (AMD EPYC).", "r²SCAN+rVV10 elastic constants in VASP, 6 runs (100 atoms): 735 to 1,436 s each on 16 vCPUs (AMD EPYC, Intel Xeon).", "HSE06 levels in VASP, 4 runs (100 atoms): 210 to 257 s each on 16 vCPUs (AMD EPYC).", "r²SCAN optical spectrum in VASP, 4 runs (100 atoms): 388 to 831 s each on 16 vCPUs (AMD EPYC, Intel Xeon)."]}